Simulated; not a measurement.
{"formula": "Ga4GeSb2Te", "space_group": "I-42m", "property": "point defect", "of": {"defect": "Sb on Te's site"}, "method": {"name": "r²SCAN+rVV10 supercell at one k-point, searched from several starting structures in PBEsol, corrected for its size, and set against HSE06's band edges", "program": "VASP 6.6.1, with our DFT code for the band edges and the permittivity, and pydefect 0.10.1 for the correction", "known_error": "This sort of defect wasn't checked systematically, but donors' levels deeper than 0.1 eV were 0.4 eV from measured ones on average, and anion vacancies' 0.6 eV; formation energies were 0.5 eV off for Schottky and Frenkel pairs, nearly all in halides, and a like calculation of neutral oxygen vacancies was 0.8 eV off."}, "notes": ["Charges from +1 to −1 were calculated, in a supercell of 48 atoms whose images lie 11.3 Å apart. There, at one mean-value k-point, away from Γ, VASP relaxed seven defect structures with PBEsol, and then, with r²SCAN+rVV10, the best at each charge that the defect held. A relaxation stops, often at its first step in the second functional, once it is predicted to gain under 4 meV more in the first or 8 meV in the second, and that gain is counted. One that runs out of steps may have up to 50 meV left. The size correction (after Kumagai and Oba) uses a static permittivity of 16.1 to 16.5 by axis.", "Only the nearest neighbours are listed, so longer bonds may be left out.", "The remaining notes are on the crystal's structure and ground state.", "The ground state's two gaps alone don't show whether spin–orbit coupling has inverted the bands.", "Without spin–orbit coupling, a narrow gap in r²SCAN+rVV10 of a compound of Sb, Te, Hg or Tl can be too wide as well as too narrow.", "With spin–orbit coupling a gap in r²SCAN+rVV10 is usually too narrow, unless the bands are inverted, so it needn't be nearer the real one than the gap without."], "caution": "Some of these results are doubtful; see the notes after them.", "values": {"host_band_gap_eV": 0.91, "stable_charges": [0, -1], "transition_levels": [{"charges": "0/-1", "above_valence_band_eV": 0.01, "below_conduction_band_eV": 0.9, "kind": "shallow acceptor"}], "formation_energy_with_fermi_level_at_valence_band_top_eV": {"0": 0.26, "-1": 0.27}, "formation_energy_with_fermi_level_in_mid_gap_eV": -0.18, "growth_for_these_energies": {"favours_the_defect": "most", "chemical_potentials_from_elements_at_0_K_eV": {"Sb": -0.41, "Te": -0.9}, "in_equilibrium_with": ["the phases into which the crystal would decompose, in its place", "elemental Ga", "elemental Ge", "solid GaSb from the Materials Project", "solid Ga₂GeTe from Alexandria"]}, "opposite_growth": {"chemical_potentials_from_elements_at_0_K_eV": {"Sb": -0.35, "Te": -0.77}, "in_equilibrium_with": ["the phases into which the crystal would decompose, in its place", "solid GaSb from the Materials Project", "solid GaTe from the Materials Project"], "adds_to_formation_energy_eV": 0.07}}, "structure": {"cell": {"a": 6.022, "c": 12.047}, "sites": [["Ga", "8i", 0.228, 0.228, 0.1223], ["Ge", "2a", 0, 0, 0], ["Sb", "4d", 0, 0.5, 0.25], ["Te", "2b", 0, 0, 0.5]], "relaxed_in": "r²SCAN+rVV10", "starting_structure": "a calculated one, made by putting other elements into a structure from the Materials Project or the Crystallography Open Database and relaxing it with the learned potential PET-OMat"}, "ground_state": {"method": "r²SCAN+rVV10", "program": "our DFT code", "energy_above_hull_meV_per_atom": 5, "magnetic_order": "none"}, "notes_on_the_results": {"notes": ["Aligned by the mean electrostatic potential, HSE06's valence-band top lies 0.13 eV below r²SCAN+rVV10's, and its conduction-band bottom 0.23 eV above r²SCAN+rVV10's, whose gap is 0.55 eV with the supercell's settings. These values leave out spin–orbit coupling, which narrows the ground state's gap by 0.19 eV. Unless it is said below, a deep level stays put while those edges move, so its depth changes by that edge's shift.", "The level (0/−1) is shallow: no deeper state of its hole was found by a search that began in PBEsol, and a hydrogen-like model with a calculated band mass of 0.26 free-electron masses binds it by roughly 0.013 eV.", "At a charge of −1, it has 4 Ga at 2.65 Å, where Te had 4 Ga at 2.75 Å.", "These energies put the crystal 5 meV per atom above its competing phases of other formulas, which is within the functional's error, so it is taken as level with them, which narrows the chemical potentials' range or fixes them.", "With the Fermi level at the valence-band top, the formation energy is 0.99 eV at a charge of +1. By these runs that charge is never stable, and in a larger cell the defect may not keep it.", "With the Fermi level less than 0.64 eV below the conduction-band bottom its energy is below zero, so it would form until it had pushed the Fermi level back."]}, "run_times": {"this_property": ["Our DFT code, r²SCAN single point, 2 runs (8 atoms): 8 s (75 k-points) and 9 s (200 k-points) on 4 vCPUs (Intel Xeon).", "Our DFT code, r²SCAN single point with band energies, 3 runs (8 atoms, 5×5×5 k-mesh): from 9 s (bands at 4 k-points) to 20 s (bands at 70 k-points) on 4 vCPUs (Intel Xeon), summing to 39 s.", "Our DFT code, HSE06 single point with band energies (8 atoms, 75 k-points, bands at 1 k-point): 53 s on 16 vCPUs (AMD EPYC).", "Our DFT code, r²SCAN DFPT Γ-point phonons, permittivity and Born charges with their ground state (8 atoms, 200 k-points, further k-points of its own for the field's response): 2.4 min on 16 vCPUs (Intel Xeon).", "pydefect, finite-size charge corrections, 7 runs: 2 to 3 s each on 4 vCPUs, summing to 19 s.", "Its runs, timed or not, include those on the perfect crystal, and any on an element, but not those behind its hull of competing phases."]}}